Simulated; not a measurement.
{"title": "Al (adatom) + Ge (top layer) → Al (top layer) + Ge (adatom), on Si(001)-2×1, with its top layer of Ge, with its path", "sort": "an adatom's exchange into the top layer", "process": "epitaxy on Si from the vapour, or its doping, pretreatment or contamination", "equation": "Al (adatom) + Ge (top layer) → Al (top layer) + Ge (adatom)", "surface": "Si(001)-2×1, with its top layer of Ge: rows of dimers, eight to a cell. It is clean. Before the step it holds one adatom, in the lowest place that was found outside the top layer. The displaced atom ends wherever the lowest path that was found leaves it, which needn't be its own lowest place.", "series": [{"series": "an adatom's exchange into the top layer, as the dopant changes (crystal: Si; face: (001)-2×1; cover: none; top layers: with its top layer of Ge)", "what_changes": "the dopant", "here": "Al"}, {"series": "an adatom's exchange into the top layer, as the top layers change (dopant: Al; crystal: Si; face: (001)-2×1; cover: none)", "what_changes": "the top layers", "here": "with its top layer of Ge"}], "method": {"slab": "The slab has 7 atomic layers, and was built at the bulk's r²SCAN+rVV10 lattice constants. Its lowest two layers are held, as is the underside's ending of H. The top's reconstruction and cover were chosen, and weren't tested against others. For this record DFT relaxed all but the 64 held atoms of the slab's 145 (AlGe₁₆Si₉₆H₃₂), in a periodic cell of 15.37 by 15.37 Å at 90° (2.36 nm²) that is 22.5 Å high.", "dft": "Plane-wave PAW DFT in our DFT code, with a cutoff of 510 eV (around which the plane waves fade out), the single k-point (0.25, 0.25), Gaussian smearing of 0.02 eV and a dipole correction. Structures were converged on r²SCAN+rVV10's own forces, to 0.03 eV/Å unless a doubt says otherwise, by our optimiser, in which a learned potential only chooses the next point. Each energy is then a single point with a search for lower electronic states, magnetic ones included. The values in HSE06-D3(BJ), rev-vdW-DF2 and RPBE are such single points on r²SCAN+rVV10's structures, and not those methods' own minima or saddles. RPBE has no dispersion term, so can put a state that dispersion binds, as it does a large adsorbed molecule, far too high.", "search": "Paths were searched with the potential PET-MAD (PET-MAD-S 1.6, learned from r²SCAN without spin), with D3(BJ) added. It relaxed 32 chains of images to 8 given ends, and found 31 paths, repeats included. 4 of the lowest paths were then tried in DFT. The record gives one that runs downhill from the gas if there is one, and otherwise the lowest, preferring those without side reactions. Each saddle has a negative curvature in DFT, and was followed down on both sides. A lower path, or another reaction altogether, may exist.", "zero_point_terms": "They are harmonic, from the vibrations of 6 atoms at and around the reacting bonds, with all the others held. Each is for r²SCAN+rVV10's own states, and needn't suit a method whose value is between others. ", "warnings": "The optimiser's points go through the program's interface for dynamics, which can warn of a trajectory's energy whenever the search jumps to an unrelated structure. A real change of electronic state at a given structure shows against its single point, and is then listed as a doubt."}, "known_errors": ["This sort of step hasn't been checked against measurements. Where 17 of our saddles' energies from the gas were set against experiments, mostly for small molecules on silicon and metals, r²SCAN+rVV10 was off by 0.38 eV on average (70% of their mean size), and too low in 16. On the same structures the error was 0.30 eV (55%) in rev-vdW-DF2, 0.28 eV (51%) in RPBE.", "In 94 random steps of this kind, a second search with two to four times the tries found a path more than 0.1 eV lower, or one with no barrier, in 6, where barriers averaged 1.0 eV. Six slower ones hadn't ended, and neither search can find a mechanism that wasn't among its routes.", "On our structures, mostly of non-metals, VASP's single points repeated 133 of r²SCAN+rVV10's barriers to 0.008 eV on average (1% of their mean size), and 159 reaction energies to 0.012 eV (1%). A finer k-mesh moved such values by under 0.01 eV on average (under 1%), and by 0.17 eV at most.", "Energies are electronic ones, extrapolated to no smearing, with no zero-point, thermal or entropy terms and no spin–orbit coupling. They hold for this slab and coverage, and the slab's size wasn't varied for this case."], "reacting_bonds": {"site_and_mechanism": "the Al adatom takes a top Ge atom's place, and pushes it out onto the surface"}, "outcome": "Two saddles were found on the path.", "values": [{"quantity": "barrier", "definition": "The energy of saddle 1 less that of the surface before the step. It's the path's largest rise from a minimum to a later saddle.", "eV": {"r²SCAN+rVV10": 0.64, "HSE06-D3(BJ)": 0.72, "rev-vdW-DF2": 0.54, "RPBE": 0.5}, "agreement": "The slab's 3 methods with dispersion span 0.18 eV, or 28% of r²SCAN+rVV10's value.", "zero_point_term_to_add_eV": {"r²SCAN+rVV10": -0.02}}, {"quantity": "reverse barrier", "definition": "The energy of saddle 1 less that of the path's end. It's the largest such rise on the way back from the path's end.", "eV": {"r²SCAN+rVV10": 0.49, "HSE06-D3(BJ)": 0.59, "rev-vdW-DF2": 0.4, "RPBE": 0.49}, "agreement": "The slab's 3 methods with dispersion span 0.19 eV, or 39% of r²SCAN+rVV10's value.", "zero_point_term_to_add_eV": {"r²SCAN+rVV10": -0.01}}, {"quantity": "reaction energy", "definition": "The energy of the path's end less that of the surface before the step. It's negative where the step releases energy. The product is the minimum in which this path ends, and may not be the lowest.", "eV": {"r²SCAN+rVV10": 0.16, "HSE06-D3(BJ)": 0.12, "rev-vdW-DF2": 0.14, "RPBE": 0.02}, "agreement": "The slab's 3 methods with dispersion agree on the sign, and span 0.04 eV, or 25% of r²SCAN+rVV10's value.", "zero_point_term_to_add_eV": {"r²SCAN+rVV10": 0.0}}, {"quantity": "reaction energy to the lowest product found", "definition": "The same equation's energy, to the lowest product found, which DFT relaxed from a like state that this or another case had reached on the same face. This case's series take this value. In it Ge11 is bonded to Ge12, Ge8 and Si24; Al145 is bonded to Si23, Si27 and Ge12.", "eV": {"r²SCAN+rVV10": 0.06, "HSE06-D3(BJ)": 0.04, "rev-vdW-DF2": 0.01, "RPBE": -0.04}, "agreement": "The slab's 3 methods with dispersion agree on the sign, and span 0.05 eV. RPBE, without dispersion, has the opposite sign to r²SCAN+rVV10."}], "rate_constants": {"about": "log₁₀ of rates in s⁻¹ over one saddle at one site, by harmonic transition-state theory. Each takes its method's energies, and r²SCAN+rVV10's quantum vibrations of the atoms that the zero-point terms cover, with those under 50 cm⁻¹ raised to that. The spread is that of the methods with dispersion. It isn't the whole error, since tunnelling, other paths, anharmonic motion and the other atoms' entropy are left out. None is given where a barrier is too low for the theory, or from a molecule that the method binds by under 3kT. They haven't been checked against measurements, and aren't rates of growth or etching.", "tables": [{"of": "From the surface before the step over saddle 1.", "rates": [{"celsius": 400, "log10_per_second": {"r²SCAN+rVV10": 8.1, "HSE06-D3(BJ)": 7.6, "rev-vdW-DF2": 8.9, "RPBE": 9.1}, "spread_in_decades": 1.3}, {"celsius": 600, "log10_per_second": {"r²SCAN+rVV10": 9.2, "HSE06-D3(BJ)": 8.8, "rev-vdW-DF2": 9.8, "RPBE": 10.0}, "spread_in_decades": 1.0}, {"celsius": 800, "log10_per_second": {"r²SCAN+rVV10": 9.9, "HSE06-D3(BJ)": 9.6, "rev-vdW-DF2": 10.4, "RPBE": 10.5}, "spread_in_decades": 0.8}, {"celsius": 1000, "log10_per_second": {"r²SCAN+rVV10": 10.4, "HSE06-D3(BJ)": 10.1, "rev-vdW-DF2": 10.8, "RPBE": 10.9}, "spread_in_decades": 0.7}]}, {"of": "Backwards from the path's end over saddle 1. ", "rates": [{"celsius": 400, "log10_per_second": {"r²SCAN+rVV10": 9.1, "HSE06-D3(BJ)": 8.3, "rev-vdW-DF2": 9.8, "RPBE": 9.1}, "spread_in_decades": 1.5}, {"celsius": 600, "log10_per_second": {"r²SCAN+rVV10": 10.0, "HSE06-D3(BJ)": 9.4, "rev-vdW-DF2": 10.5, "RPBE": 10.0}, "spread_in_decades": 1.1}, {"celsius": 800, "log10_per_second": {"r²SCAN+rVV10": 10.5, "HSE06-D3(BJ)": 10.0, "rev-vdW-DF2": 10.9, "RPBE": 10.5}, "spread_in_decades": 0.9}, {"celsius": 1000, "log10_per_second": {"r²SCAN+rVV10": 10.9, "HSE06-D3(BJ)": 10.4, "rev-vdW-DF2": 11.2, "RPBE": 10.9}, "spread_in_decades": 0.8}]}]}, "notes": ["Where two minima follow each other on the path, the saddle between them wasn't located. They can differ in conformation or in bonding."], "states": {"about": "All of these are r²SCAN+rVV10's, unless a key names another method. An atom's number is its place in the cell, and a bonded neighbour is any atom within about 1.3 times the sum of the covalent radii, which at a saddle can be a mere contact. Energies count from the surface before the step, with any arriving gas far away. An imaginary wavenumber is from DFT's curvature along a direction that the optimiser's model gave, so its size is a lower limit. Bader's charges are left out where their basins were doubtful, and on a slab with covalent bonds between like atoms, where their signs can mislead. Löwdin's are on another scale, and are too positive by the electrons that their orbitals miss, as their mean shows. Atoms' moments are Hirshfeld's. A slab's gap and edges are those of the whole thin slab at its k-points, surface states and underside included, so they aren't the material's own. Those points omit Γ, so they can overstate even the slab's gap, and serve only to compare states. The dipole is the whole cell's, and is positive where its positive end is on top.", "in_order": [{"state": "the surface before the step", "is": "a minimum", "energy_eV": 0.0, "bonded_neighbours_Å": {"Al145": "Ge11 2.48, Ge7 2.49, Si23 2.78", "Ge7": "Si19 2.40, Si23 2.42, Al145 2.49, Ge8 2.61"}, "loewdin_charges_e": {"Al145": 0.36, "Ge7": -0.06, "mean of all atoms": 0.04}, "moments_muB": {"cell": 1.0, "Ge12": 0.54}, "gap_eV": {"r²SCAN+rVV10": 0.64, "HSE06-D3(BJ)": 0.99}, "band_edges_from_the_vacuum_eV": {"r²SCAN+rVV10": {"highest_filled": -4.97, "lowest_empty": -4.33}, "HSE06-D3(BJ)": {"highest_filled": -5.07, "lowest_empty": -4.08}}, "dipole_e_Å": 0.07}, {"state": "the path's start", "is": "a minimum", "energy_eV": 0.0}, {"state": "intermediate 1", "is": "a minimum", "energy_eV": 0.26, "other_bonds_since_the_reactants": "Ge8–Al145 formed"}, {"state": "saddle 1", "is": "a saddle", "energy_eV": 0.64, "imaginary_wavenumber_per_cm": 127, "bonded_neighbours_Å": {"Al145": "Ge7 2.42, Ge11 2.56, Ge8 2.60, Si23 2.71", "Ge7": "Si19 2.41, Si23 2.47, Al145 2.42"}, "loewdin_charges_e": {"Al145": 0.34, "Ge7": -0.11, "mean of all atoms": 0.04}, "moments_muB": {"cell": 1.0, "Ge7": 0.31, "Ge12": 0.15}, "gap_eV": {"r²SCAN+rVV10": 0.22, "HSE06-D3(BJ)": 0.42}, "dipole_e_Å": 0.0, "other_bonds_since_the_reactants": "Ge8–Al145 formed, and Ge7–Ge8 parted"}, {"state": "intermediate 2", "is": "a minimum", "energy_eV": 0.51, "other_bonds_since_the_reactants": "Ge8–Al145 formed, and Ge7–Ge8 parted"}, {"state": "intermediate 3", "is": "a minimum", "energy_eV": 0.15, "other_bonds_since_the_reactants": "Ge8–Al145, Si19–Al145, Si20–Al145, Si24–Al145, Si35–Al145 and Si39–Al145 formed, and Ge7–Ge8 and Ge11–Al145 parted"}, {"state": "saddle 2", "is": "a saddle", "energy_eV": 0.59, "imaginary_wavenumber_per_cm": 84, "bonded_neighbours_Å": {"Al145": "Ge7 2.47, Ge8 2.49, Si23 2.49, Si19 2.70", "Ge7": "Si19 2.44, Al145 2.47"}, "loewdin_charges_e": {"Al145": 0.26, "Ge7": 0.11, "mean of all atoms": 0.04}, "moments_muB": {"cell": 1.0, "Ge7": 0.43, "Al145": 0.12}, "gap_eV": {"r²SCAN+rVV10": 0.66, "HSE06-D3(BJ)": 0.95}, "dipole_e_Å": -0.09, "other_bonds_since_the_reactants": "Ge8–Al145 and Si19–Al145 formed, and Ge7–Ge8, Ge7–Si23 and Ge11–Al145 parted"}, {"state": "the path's end", "is": "a minimum", "energy_eV": 0.16, "bonded_neighbours_Å": {"Al145": "Si23 2.45, Si19 2.57, Ge8 2.56, Ge7 2.60", "Ge7": "Ge3 2.49, Si19 2.49, Al145 2.60"}, "loewdin_charges_e": {"Al145": 0.23, "Ge7": 0.03, "mean of all atoms": 0.04}, "moments_muB": {"cell": 1.0, "Ge7": 0.47}, "gap_eV": {"r²SCAN+rVV10": 0.56, "HSE06-D3(BJ)": 0.91}, "dipole_e_Å": -0.04, "other_bonds_since_the_reactants": "Ge3–Ge7, Ge8–Al145 and Si19–Al145 formed, and Ge7–Ge8, Ge7–Si23 and Ge11–Al145 parted"}]}, "structures": {"about": "Positions in Å of the reacting groups and the atoms that hold them, with the vacuum along +z. The slab is periodic in its plane, so two bonded atoms may be printed a cell apart. The minima and saddles are r²SCAN+rVV10's.", "the path's start": "Ge3 8.21 0.01 15.41; Ge7 8.50 3.84 14.88; Ge8 11.05 3.87 15.44; Ge11 8.44 7.65 14.98; Si19 7.77 1.82 13.82; Si23 7.82 5.76 13.58; Al145 7.75 5.70 16.35", "saddle 1": "Ge3 8.16 0.02 15.41; Ge7 7.44 3.80 15.21; Ge8 11.44 4.04 15.43; Ge11 8.30 7.57 15.23; Si19 7.73 1.85 13.83; Si23 7.78 5.70 13.67; Al145 9.22 5.28 15.94", "saddle 2": "Ge3 8.17 0.02 15.38; Ge7 6.96 2.96 15.68; Ge8 11.42 3.87 15.50; Ge11 8.21 7.66 15.42; Si19 7.75 1.76 13.70; Si23 7.75 5.81 13.87; Al145 9.05 3.88 14.75", "the path's end": "Ge3 8.37 -0.07 15.15; Ge7 7.33 1.96 16.12; Ge8 11.25 3.89 15.50; Ge11 8.20 7.61 15.40; Si19 7.71 1.77 13.66; Si23 7.78 5.74 13.85; Al145 8.76 3.76 14.91"}, "run_times": ["relaxations with the learned potential PET-MAD and D3(BJ), 5 runs (145 atoms): 71 to 229 s each on 8 vCPUs (AMD EPYC).", "r²SCAN+rVV10 relaxation in our DFT code, with the learned potential PET-MAD choosing the steps, 10 runs (145 atoms): 186 to 940 s each on 16 vCPUs (AMD EPYC).", "r²SCAN+rVV10 single point in our DFT code, with a search for lower electronic states, 17 runs (145 atoms): 135 to 396 s each on 16 vCPUs (AMD EPYC, Intel Xeon).", "search for the step's paths with the learned potential PET-MAD and D3(BJ) (145 atoms): 5,026 s on 16 vCPUs (AMD EPYC).", "r²SCAN+rVV10 search for saddles and their ends in our DFT code, with the learned potential PET-MAD choosing the steps (145 atoms): 24,325 s on 16 vCPUs (AMD EPYC).", "rev-vdW-DF2 single point in our DFT code, with a search for lower electronic states, 2 runs (145 atoms): 103 to 150 s each on 16 vCPUs (AMD EPYC).", "RPBE single point in our DFT code, with a search for lower electronic states, 2 runs (145 atoms): 139 to 242 s each on 16 vCPUs (AMD EPYC, Intel Xeon).", "HSE06-D3(BJ) single point in our DFT code, with a search for lower electronic states (145 atoms): 24 s on one H100.", "HSE06-D3(BJ) single point in our DFT code, with a search for lower electronic states (145 atoms): 21 s on one H200.", "rev-vdW-DF2 single points on 3 structures in our DFT code, with a search for lower electronic states (145 atoms): 477 s on 16 vCPUs (AMD EPYC).", "RPBE single points on 3 structures in our DFT code, with a search for lower electronic states (145 atoms): 538 s on 16 vCPUs (AMD EPYC).", "HSE06-D3(BJ) single points on 3 structures in our DFT code, with a search for lower electronic states (145 atoms): 64 s on one H200.", "r²SCAN+rVV10 force constants by finite differences in our DFT code, 4 runs (145 atoms): 975 to 1,378 s each on 16 vCPUs (AMD EPYC)."]}